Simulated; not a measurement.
{"formula": "Ca11Al14O32", "space_group": "C2", "property": "point defect", "of": {"defect": "O vacancy", "site": ["O", "4c", 0.2189, 0.2957, 0.6302]}, "method": {"name": "DD-RSH-CAM supercell at one k-point, with the atoms held where r²SCAN left them after a search in PBEsol, and corrected for its size", "program": "VASP 6.6.1, with our DFT code for the band gap and the permittivities, and pydefect 0.10.1 for the correction", "known_error": "Seven anion vacancies' levels were 0.2 eV from measured ones on average."}, "notes": ["Only the nearest neighbours are listed, so longer bonds may be left out.", "In our tests on nine oxides of Zn, Cd or main-group metals, DD-RSH-CAM's gap was always wider than the measured one, by 0.7 eV on average. So this gap may be too wide, and levels may lie nearer one edge or both than is given.", "The remaining notes are on the crystal's structure and ground state.", "The gap in r²SCAN is typically 20 to 30% too narrow, by our tests."], "caution": "Some of these results are doubtful; see the notes after them.", "values": {"host_band_gap_eV": 7.38, "stable_charges": [2, 1, 0], "further_charges_may_be_stable": true, "transition_levels": [{"charges": "+2/+1", "above_valence_band_eV": 4.18, "below_conduction_band_eV": 3.2}, {"charges": "+1/0", "above_valence_band_eV": 4.99, "below_conduction_band_eV": 2.38}]}, "structure": {"cell": {"a": 16.972, "b": 11.986, "c": 11.945, "beta": 134.74}, "sites": [["Ca", "2a", 0, 0, 0], ["Ca", "2a", 0, 0.4742, 0], ["Ca", "2b", 0, 0.7275, 0.5], ["Ca", "4c", 0.1124, 0.8637, 0.8609], ["Ca", "4c", 0.1338, 0.3558, 0.3882], ["Ca", "4c", 0.2477, 0.1111, 0.6321], ["Ca", "4c", 0.2499, 0.6098, 0.8871], ["Al", "2a", 0, 0.7359, 0], ["Al", "2b", 0, 0.9886, 0.5], ["Al", "4c", 0.017, 0.5936, 0.2498], ["Al", "4c", 0.0176, 0.1269, 0.2868], ["Al", "4c", 0.1255, 0.3592, 0.8735], ["Al", "4c", 0.2263, 0.8772, 0.2124], ["Al", "4c", 0.2325, 0.8434, 0.7496], ["Al", "4c", 0.2492, 0.6098, 0.6251], ["O", "4c", 0.0325, 0.2602, 0.7382], ["O", "4c", 0.0434, 0.4652, 0.8492], ["O", "4c", 0.0556, 0.6449, 0.1548], ["O", "4c", 0.0622, 0.0582, 0.4525], ["O", "4c", 0.0644, 0.6787, 0.748], ["O", "4c", 0.0683, 0.0458, 0.8844], ["O", "4c", 0.0948, 0.8274, 0.034], ["O", "4c", 0.1008, 0.8968, 0.6555], ["O", "4c", 0.1475, 0.5534, 0.436], ["O", "4c", 0.1497, 0.1633, 0.3613], ["O", "4c", 0.1805, 0.4235, 0.2456], ["O", "4c", 0.1918, 0.0145, 0.2232], ["O", "4c", 0.1926, 0.7106, 0.6571], ["O", "4c", 0.2148, 0.4128, 0.8607], ["O", "4c", 0.2174, 0.3052, 0.0659], ["O", "4c", 0.2189, 0.2957, 0.6302]], "relaxed_in": "r²SCAN", "starting_structure": "a calculated one from the Materials Project"}, "ground_state": {"method": "r²SCAN", "program": "our DFT code", "energy_above_hull_meV_per_atom": 14, "magnetic_order": "none"}, "notes_on_the_results": {"notes": ["Charges from +2 to 0 were calculated, in a supercell of 57 atoms whose images lie 10.4 Å apart. There, at one mean-value k-point, away from Γ, VASP relaxed eight defect structures with PBEsol, and then, with r²SCAN, the best at each charge that the defect held. A relaxation stops, often at its first step in the second functional, once it is predicted to gain under 4 meV more in the first or 8 meV in the second, and that gain is counted. One that runs out of steps may have up to 50 meV left. The size correction (after Kumagai and Oba) uses a static permittivity of 5.8 to 6.3 by axis. Of three sites it is on the one that is lowest at a charge of +2, by 2.30 and 2.53 eV in PBEsol. Its other charges were started only there, and on another site its levels may differ. Of the 16 sites that O has, only three were calculated.", "VASP then ran DD-RSH-CAM on three of the defect's structures and on the perfect cell, with the atoms held. Those are the states that were stable in r²SCAN or might become so, and the hybrid hasn't tested any other charge. The valence-band top is the perfect cell's highest level, moved by r²SCAN's step from its k-point to the true top, and the gap of 7.4 eV is DD-RSH-CAM's by our DFT code. DD-RSH-CAM's share of exact exchange falls from 100% at short range to 39% at long range, which is the inverse of the crystal's electronic permittivity, and is half way between at 0.4 Å.", "As the Fermi level rises through the gap, the defect's charge goes from +2 to +1, then 0. (+2/+1) lies 4.18 eV above the valence-band top and 3.20 eV below the conduction-band bottom. (+1/0) lies 4.99 eV above the valence-band top and 2.38 eV below the conduction-band bottom. No negative state was found to be stable in the gap.", "Counting from the valence-band top, the study from r²SCAN's energies, in HSE06's gap of 4.9 eV, has (+2/+1) at 2.46 eV; (+1/0) at 3.25 eV. That puts (+2/+1) 2.44 eV and (+1/0) 1.65 eV below HSE06's conduction-band bottom.", "At a charge of +2, one Al atom nearby moves 1.2 Å away from the site, and then has 4 O at 1.71 to 1.90 Å. At a charge of +1, with one unpaired electron and 48% of the atoms' spin on one Al, its nearest Al (at first 1.70 Å away) moves about 0.05 Å outwards. At a charge of 0, its nearest Al (at first 1.70 Å away) moves about 0.1 Å inwards.", "At a charge of +1, DD-RSH-CAM leaves a force of 1.0 eV/Å, net of any in the perfect cell, on an atom, so that state might gain up to some tenths of an eV by relaxing.", "No run was made at a negative charge, since the search stops where PBEsol shows no level of the defect's own for more electrons, so such a state isn't ruled out."]}, "run_times": {"this_property": ["Our DFT code, r²SCAN DFPT permittivity and Born charges with their ground state (57 atoms, 16 k-points, further k-points of its own for the field's response): 50 s on 16 vCPUs (AMD EPYC).", "Our DFT code, RPA@r²SCAN dielectric matrix at one q-point with its ground state (57 atoms, 1 k-point, 3,600 empty bands, 100 eV screening cutoff): 3.3 min on 16 vCPUs (AMD EPYC).", "Our DFT code, DD-RSH-CAM single point (57 atoms, 2×2×2 k-mesh): 6.7 min on 32 vCPUs (AMD EPYC).", "Our DFT code, r²SCAN single point (57 atoms, 16 k-points): 16 s on 16 vCPUs (AMD EPYC).", "Our DFT code, HSE06 single point (57 atoms, 2×2×2 k-mesh): 3.5 min on 32 vCPUs (AMD EPYC).", "Our DFT code, r²SCAN single point with band energies (57 atoms, 3×3×3 k-mesh, bands at 4 k-points): 28 s on 16 vCPUs (AMD EPYC).", "Our DFT code, r²SCAN DFPT Γ-point phonons, permittivity and Born charges with their ground state (57 atoms, 16 k-points, further k-points of its own for the field's response): 6.4 min on 16 vCPUs (AMD EPYC).", "pydefect, finite-size charge corrections, 10 runs: 2 s each on 4 vCPUs (AMD EPYC), summing to 20 s.", "Its runs, timed or not, include those on the perfect crystal, and the semilocal search for the defect's structures."]}}